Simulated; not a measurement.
{"formula": "Cu9GaAl2", "space_group": "P4/mmm", "property": "optical response and colour of a metal", "method": {"name": "r²SCAN", "program": "dft", "known_error": "In our tests on 21 metals, its reflectance near 633 nm missed the measured one by 4 percentage points in the median, but by 19 to 28 in copper, TiN and AuAl₂, and in an earlier test by 38 in VN."}, "notes": ["The spectrum is that of independent particles, without local fields or spin–orbit coupling. The free electrons' damping isn't calculated, but taken as 0.1 eV. The transitions between bands are smeared by 0.1 eV, and their lifetimes, which would smooth peaks and dips, are left out.", "A reflectance is a flat surface's at normal incidence, and the colour is that of its mirror reflection in daylight. They and ε are means over polarisations. The film is free-standing and has that mean ε, and the sunlight is AM1.5G. The sphere is far smaller than the wavelength, and a value for a range is a mean over photon energy. The dip is the lowest clear local minimum from 390 to 750 nm, and its place is only rough.", "r²SCAN puts the filled d bands of Cu too high, so any transitions from them begin too low, in a true metal by some tenths of an eV.", "The lowest plasmon is taken as the first energy at which ε₁ rises through zero with an ε₂ under 2, or under 5 if that zero is sharp. The strongest peak of energy loss can lie far higher. Over 8 eV ε₁ often grazes zero, so the plasmon can be many eV wide, and another zero could have counted. Its energy hasn't been tested against measurement."], "structure": {"cell": {"a": 3.664, "c": 10.815}, "sites": [["Cu", "1a", 0, 0, 0], ["Cu", "2e", 0, 0.5, 0.5], ["Cu", "2g", 0, 0, 0.333], ["Cu", "4i", 0, 0.5, 0.1671], ["Ga", "1c", 0.5, 0.5, 0], ["Al", "2h", 0.5, 0.5, 0.3337]], "relaxed_in": "r²SCAN", "starting_structure": "a calculated one from the Alexandria database"}, "values": {"unscreened_plasma_energy_of_free_electrons_eV": 8.52, "least_unscreened_plasma_energy_over_polarisations_eV": 8.47, "polarisation_of_plasmon_and_onset": "none, as they are those of the mean ε", "lowest_plasmon_eV": 16.62, "interband_onset_eV": null, "reflectance_percent": {"450 nm": 52, "550 nm": 49, "633 nm": 74, "650 nm": 80}, "permittivity_at_633_nm": {"ε1": -8.4, "ε2": 4.7}, "dip_in_reflectance": {"wavelength_nm": 530, "reflectance_percent": 48}, "interband_ε2": {"0.5 eV": 34, "0.75 eV": 7.8, "1 eV": 3.1, "1.25 eV": 1.9, "1.5 eV": 1.5, "2 eV": 4.3, "3 eV": 11, "5 eV": 7.3}, "plasmonic_quality_−ε1/ε2_at_633_nm": 1.8, "colour_CIELAB": {"L*": 78, "a*": 13, "b*": 1, "C*": 13}, "sunlight_absorbed_by_an_opaque_piece_percent": 22, "daylight_through_a_10_nm_film_percent": 44, "width_of_hyperbolic_range_eV": 0.0, "absorption_of_a_small_sphere_in_water_um2_per_um3": {"400 to 700 nm": 24, "700 to 1350 nm": 1.0}, "mean_interband_ε2_from_800_to_2500_nm": 6.6}, "ground_state": {"method": "r²SCAN", "program": "dft", "energy_above_hull_meV_per_atom": 9, "magnetic_order": "none"}, "notes_on_the_results": {"notes": ["The free electrons' plasma energy is 8.52 eV (8.6 across c and 8.5 along c). With the transitions between bands, the lowest plasmon lies at 16.62 eV, where the mean ε₁ rises through zero and ε₂, with the free electrons' part, is 0.96.", "Up to 8 eV, the mean ε₂ of the transitions between bands has local peaks of 12 at 2.8 eV and 7.3 at 5.0 eV. It is already over 1 at 0.3 eV, the lowest energy that is looked at, so no onset is given. A clear window, in which it stays under 1 just above the plasmon, is looked for only where the plasmon lies under 5 eV.", "At 633 nm, depending on the polarisation, it reflects 75% across c and 72% along c, a contrast of 3 points.", "Between 0.5 and 5 eV, a small sphere of it in water absorbs with its most prominent peak at 4.36 eV, where its cross-section for each volume is 75 μm² per μm³ and ε is −2.4 + 5.6i for the polarisation that absorbs most. The sphere's plasmon needs ε₁ near −3.5 and a small ε₂."]}, "run_times": {"this_property": ["r²SCAN single point with independent-particle optics (12 atoms, 392 k-points, 145 bands, k·p interpolation between the k-points): 2.5 min on 4 vCPUs (AMD EPYC)."]}}